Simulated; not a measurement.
{"formula": "OsOF4", "space_group": "P2_12_12_1", "property": "refractive index and optical absorption", "method": {"name": "r²SCAN+rVV10 by independent particles, moved to HSE06's gap, without excitons, local fields, phonons or spin–orbit coupling", "program": "dft"}, "notes": ["If this gap lies between the filled and the empty d levels of Os, excitations within that shell can absorb light far below it.", "The onsets share the error of HSE06's gap. In our tests on 13 compounds of Ru, Rh or Os without moments, to which it gave under 2.3 eV, HSE06's gap was always wider than the measured one, by 0.35 eV on average.", "The remaining notes are on the crystal's structure and ground state.", "A real form can lie above another if it is made at high pressure or temperature. DFT can also misrank two forms, as r²SCAN puts rutile above anatase, and hcp Co above bcc."], "caution": "Some of these results are doubtful; see the notes after them.", "values": {"refractive_index_at_long_wavelengths": 1.87, "electronic_permittivity": 3.49, "refractive_index_at_589_nm": 1.95, "refractive_index_at_589_nm_by_polarisation": {"along a": 2.07, "along b": 1.92, "along c": 1.85}, "birefringence_at_long_wavelengths": 0.229, "birefringence_at_589_nm": 0.216, "abbe_number": null, "onset_of_direct_absorption_at_1_per_μm_eV": 2.61, "onset_above_band_gap_eV": 0.1, "onset_of_direct_absorption_at_10_per_μm_eV": 3.0, "direct_absorption_at_589_nm_per_μm": 0, "efficiency_of_an_ideal_solar_cell_0.5_μm_thick_by_direct_absorption_percent": 9.8}, "structure": {"cell": {"a": 5.401, "b": 9.471, "c": 12.445}, "sites": [["Os", "4a", 0.114, 0.2318, 0.2942], ["Os", "4a", 0.1497, 0.4828, 0.988], ["O", "4a", 0.0792, 0.5735, 0.5297], ["O", "4a", 0.1445, 0.819, 0.2282], ["F", "4a", 0.0657, 0.8436, 0.464], ["F", "4a", 0.1094, 0.1022, 0.5488], ["F", "4a", 0.0909, 0.5749, 0.1356], ["F", "4a", 0.1288, 0.1124, 0.1756], ["F", "4a", 0.1365, 0.4021, 0.8519], ["F", "4a", 0.1551, 0.3437, 0.4327], ["F", "4a", 0.1296, 0.869, 0.8573], ["F", "4a", 0.1556, 0.651, 0.7291]], "relaxed_in": "r²SCAN+rVV10", "starting_structure": "a calculated one from the Materials Project"}, "ground_state": {"method": "r²SCAN+rVV10", "program": "dft", "energy_above_hull_meV_per_atom": 60, "magnetic_order": "none"}, "notes_on_the_results": {"notes": ["The shift to HSE06's gap, of 1.56 eV, is probably set by d or f levels. It would then be false for the other transitions, and this spectrum far from the real one.", "Every transition is moved up by 1.56 eV, which makes the least direct gap 2.51 eV, as in HSE06. That is also its band gap.", "The transition across r²SCAN+rVV10's least direct gap, at Γ, is forbidden or nearly so: its Kane energy 2|p|²/m is under 0.01 eV. No transition at that point up to 3.0 eV higher has a mean Kane energy of 1 eV.", "Some polarisation reaches 1 per μm at 2.59 eV, and at 2.74 eV all of them do, a spread of 0.15 eV. By axis, it is first reached at 2.74 eV along a, 2.59 eV along b and 2.62 eV along c.", "Up to 10 eV, the mean ε₂, smoothed by 0.1 eV, has peaks of 1.2 at 3.0 eV and 7.1 at 6.5 eV.", "The mean index rises by 0.1455 from 656 to 486 nm, for an Abbe number of 6.5, which doesn't count, since the crystal absorbs at or near those wavelengths.", "Sunlight (AM1.5G) offers 6.0 mA/cm² above the band gap of 2.51 eV, of which a film 500 nm thick on a mirror, with no reflection at its front, absorbs 4.8. With only the radiative loss of a perfect absorber with that gap, a film's efficiency would be 9.8%. That is as uncertain as the absorption near the edge.", "The shift exceeds the gap that it corrects, so the strength of the absorption near the edge is uncertain. Local fields would lower the index and the absorption most for light polarised perpendicular to its chains. If p, d or f levels of Os form a band edge, spin–orbit coupling mixes them, which can brighten a weak or forbidden transition, though not one that parity forbids, and can shrink the spread between polarisations.", "The remaining notes are on the crystal's structure and ground state.", "The crystal lies 60 meV per atom above another structure of this formula, one built by analogy with a form of WOF₄, in space group C2/m.", "At its size, the gap in r²SCAN+rVV10 is typically 20 to 40% too narrow, by our tests, and can be under half the real one."], "on_the_method": {"known_error": "In our test on pyrite, in which so large a shift was set by d levels, this method put the edge of absorption over 1 eV too high."}}, "run_times": {"this_property": ["HSE06 single point with band energies (48 atoms, 45 k-points, bands at 7 k-points): 2.4 min on 32 vCPUs (AMD EPYC).", "r²SCAN+rVV10 single point with independent-particle optics (48 atoms, 60 k-points, 30-point k-mesh for the optics, 378 bands, k·p interpolation between the k-points): 2.0 min on 16 vCPUs (Intel Xeon).", "r²SCAN+rVV10 single point with independent-particle optics (48 atoms, 60 k-points, 1 k-point for the optics, 101 empty bands): 84 s on 16 vCPUs (AMD EPYC).", "Together these used 2.2 vCPU-hours."]}}